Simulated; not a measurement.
{"title": "CHF₃ breaking the Si–O back bond of (*O)₂SiF₂, on amorphous SiO₂ with 4.1 F per nm², at site 2", "sort": "cleavage of a back bond", "process": "chemical etching, by neutral molecules or atoms in a vacuum, with no ions, light or solvent", "equation": "(*O)₂SiF₂ + CHF₃(g) → (*O)SiF₃ + *OCHF₂", "notation": "A star marks an atom that is bound to the rest of the solid, a dot a dangling bond, and (g) one molecule or atom in the gas.", "surface": "amorphous SiO₂ with 4.1 F per nm². The values are those of this slab's site 2 alone, and a glass's other sites can differ widely, even with the same formula.", "molecules": ["CHF₃, trifluoromethane"], "series": [{"series": "A molecule breaks one of a surface atom's bonds (the proton's relay: none; the surface: amorphous SiO₂ with 4.1 F per nm²; the site: 2; the bond: to *O (a back bond); the atom's end groups: F₂; the atom's bonds to the solid: 2)", "what_changes": "the etchant", "here": "CHF₃"}, {"series": "A molecule breaks one of a surface atom's bonds (the etchant: CHF₃; the proton's relay: none; the atom's end groups: F₂; the atom's bonds to the solid: 2; the kind of bond: one to the solid)", "what_changes": "the surface and its site", "here": "amorphous SiO₂ with 4.1 F per nm²; site 2; (*O)₂SiF₂; bond to *O (a back bond)"}, {"series": "A molecule breaks one of a surface atom's bonds (the etchant: CHF₃; the proton's relay: none; the surface: amorphous SiO₂ with 4.1 F per nm²; the site: 2; the atom's end groups at first: F₂; the kind of bond: one to the solid; the earlier steps' gas: HF)", "what_changes": "the number of earlier steps on that atom", "here": "0, (*O)₂SiF₂, bond to *O (a back bond)"}], "method": {"slab": "The slab was cut from a glass that the learned potential PET-MAD-S 1.6 quenched from the melt, and that r²SCAN+rVV10 relaxed to zero stress. Its lower part is held, and the cut bonds there are capped with H or OH. That potential chose which silanols to condense, and annealed the top, and r²SCAN+rVV10 then chose among several forms. F took the place of every silanol's OH, and one Si bears two. For this record DFT relaxed all but the 34 held atoms of the slab's 95 (Si₂₉H₆O₅₄F₆), in a periodic cell of 12.05 by 12.04 Å at 91° (1.45 nm²) that is 25 Å high. The cell's sides and the held atoms' places were set beforehand, with our DFT code, another plane-wave PAW code.", "dft": "Plane-wave PAW DFT in VASP 6.6.1, with a cutoff of 500 eV, the Γ point alone, Gaussian smearing of 0.01 eV and a dipole correction. Each gas is one molecule in a box, at the same cutoff. The PAW datasets are VASP's C_GW_new, F_GW_new, H_GW, O_GW_new and Si, whose projectors are applied in real space on slabs. Structures were converged on r²SCAN+rVV10's own forces, to 0.03 eV/Å unless a doubt says otherwise, by our optimiser, in which a learned potential only chooses the next point. Each energy is then a single point from a fresh start, with its total moment held at a whole number. Where a closed shell on a slab had orbitals that polarise easily, or a narrow gap, a start with opposed moments was tried too, and a triplet if that won, if the gap was narrow or, in r²SCAN+rVV10, if one atom had filled and empty levels close together. A molecule with a small gap was tried at other total moments. Other methods began from r²SCAN+rVV10's moments, and on a slab kept an open shell's total. The lowest state is given, and that search can miss a lower one. The values in HSE06-D3(BJ), rev-vdW-DF2 and RPBE are such single points on r²SCAN+rVV10's structures, and not those methods' own minima or saddles. RPBE has no dispersion term, so can put a state that dispersion binds, as it does a large adsorbed molecule, far too high. Short launches in RPBE start each run, seed its spins, and print the charges of r²SCAN+rVV10's orbitals, which they then hold still. Their energies and forces, of which VASP can warn, aren't used. HSE06's exact exchange is on VASP's coarser grid (PRECFOCK = Fast), which by an estimate puts about 1% of such cases off by 0.02 to 0.05 eV, or over 10% of a small value.", "search": "Paths were searched with the potential PET-MAD (PET-MAD-S 1.6, learned from r²SCAN without spin), with D3(BJ) added. From 2 choices of reacting atoms it relaxed 112 poses with the bonds half made, tried to climb from 16 of them to saddles, and drove the bonds from 10 other starts, and found 9 paths, repeats included. 3 of the lowest paths were then tried in DFT. The record gives one that runs downhill from the gas if there is one, and otherwise the lowest, preferring those without side reactions. Each saddle has a negative curvature in DFT, and was followed down on both sides. A lower path, or another reaction altogether, may exist. Any barrier between the gas and the path's start wasn't searched for in DFT. Beside those counts, a second search from 34 new starts, with another learned potential, offered DFT no further path. The lowest product was also sought by a second search, from new starts.", "clusters": "A value “on a cluster” is the slab's in HSE06-D3(BJ), plus the named method's less HSE06-D3(BJ)'s on CH5F5O2Si2, which is cut from each structure around the reacting atoms, with H on its 4 cut bonds. A gas is its own cluster. Those runs are PySCF's, all-electron and scalar-relativistic (X2C), with density fitting and no counterpoise correction. The functionals are in x2c-TZVPPall with added diffuse functions, and the VV10 and rVV10 terms are evaluated on densities that were converged without them. CCSD(T) is on restricted Hartree–Fock orbitals in x2c-TZVPPall, with a frozen core, and without the empty natural orbitals that MP2 and HSE06 hardly fill. MP2 adds those orbitals and the step to x2c-QZVPPall with diffuse functions, without extrapolating. Whatever the cluster leaves out, such as most of a molecule's binding by dispersion, stays the hybrid's. As a test of the cut, the change from r²SCAN+rVV10 to HSE06-D3(BJ) in the barrier differs by 0.09 eV between cluster and slab, or 3% of that value. In six steps of deposition, ωB97M-V's values on a cluster lay a mean 0.07 eV (6%) from its values on the whole slab in our DFT code, mostly binding more, and 0.19 eV (25%) for one adsorption.", "zero_point_terms": "They are harmonic, from the vibrations of 11 atoms at and around the reacting bonds, with all the others held. DFT's are from central differences of 0.03 Å, which soften the turning of an X–H, so that a free H₂'s or HF's reads up to about 200i cm⁻¹. "}, "known_errors": ["Where 17 saddles from the same search were set against experiments, mostly for small molecules on silicon and metals, r²SCAN+rVV10's energy from the gas was off by 0.38 eV on average (70% of their mean size), and too low in 16. Against seven measured activation energies of eliminations from silanes, halodisilanes and germanes in the gas, r²SCAN+rVV10 with zero-point terms was off by 0.18 eV on average (8%), and missed our mark on the changes between like reactions (0.28 eV off, or about 100% of their mean size). On those molecules ωB97M-V (7%) and CCSD(T) (5%) met our marks. The highest step of one atom's removal didn't predict the measured activation energies of eight whole etches of Si and SiO₂, and missed our mark. Three of those, all by halogens or their atoms, had a stage for which no path to a stable product was found, and the other five were off by 0.8 eV on average (about 80%). These checks, and any counts of repeated searches, are from calculations in our DFT code, another code. The quickest 26 of 28 steps that were searched afresh in both codes had the same sort of outcome, though in one a search found only a part of the path. Their r²SCAN+rVV10 barriers and other energies differed by a mean 0.018 eV (under 2%), and by at most 0.05 eV but for two reaction energies (0.13 and 0.28 eV), whose searches probably found different products. The other 2 weren't compared.", "In a random 44 steps with a whole barrier, a harder search from another seed moved that by a mean 0.04 eV (3%), and lowered no highest saddle by over 0.05 eV, but in two it found only a barrier 0.3 or 0.5 eV (5 or 48%) higher. Of eight with a partial or stray path, it lowered one by 1.05 eV (75% of those barriers' mean). Of 11 with no barrier, it gave a saddle in one. ", "Energies are electronic ones, extrapolated to no smearing, with no zero-point, thermal or entropy terms and no spin–orbit coupling. They hold for this slab and coverage, and the slab's size wasn't varied for this case."], "reacting_bonds": {"mechanism_searched": "The reacting Si atom gains F, and the O atom from which it parts gains CHF₂.", "site_and_mechanism": "directly", "bonds_to_form": ["Si72–F98", "O70–C96"], "bonds_to_break": ["F98–C96", "Si72–O70"]}, "outcome": "One saddle was found on the path.", "values": [{"quantity": "barrier", "definition": "The energy of the saddle less that of the adsorbed complex. The path itself starts 0.12 eV above the latter, and no barrier between those two was calculated.", "eV": {"r²SCAN+rVV10": 2.54, "CCSD(T) on a cluster": 2.82, "HSE06-D3(BJ)": 2.78, "rev-vdW-DF2": 2.46, "RPBE": 2.62, "ωB97M-V on a cluster": 2.65}, "agreement": "The slab's 3 methods with dispersion span 0.32 eV, or 13% of r²SCAN+rVV10's value.", "zero_point_term_to_add_eV": {"r²SCAN+rVV10": -0.03}}, {"quantity": "saddle's energy from the gas", "definition": "The energy of the saddle less that of the reactants apart. It's negative where the saddle lies below the gas's level.", "eV": {"r²SCAN+rVV10": 2.16, "CCSD(T) on a cluster": 2.54, "HSE06-D3(BJ)": 2.5, "rev-vdW-DF2": 2.17, "RPBE": 2.92, "ωB97M-V on a cluster": 2.38}, "agreement": "The slab's 3 methods with dispersion agree on the sign, and span 0.34 eV, or 16% of r²SCAN+rVV10's value. RPBE, without dispersion, has the same sign as r²SCAN+rVV10.", "zero_point_term_to_add_eV": {"r²SCAN+rVV10": -0.02}}, {"quantity": "reverse barrier", "definition": "The energy of the saddle less that of the path's end.", "eV": {"r²SCAN+rVV10": 2.33, "CCSD(T) on a cluster": 2.67, "HSE06-D3(BJ)": 2.55, "rev-vdW-DF2": 2.28, "RPBE": 2.5, "ωB97M-V on a cluster": 2.49}, "agreement": "The slab's 3 methods with dispersion span 0.27 eV, or 12% of r²SCAN+rVV10's value.", "zero_point_term_to_add_eV": {"r²SCAN+rVV10": -0.05}}, {"quantity": "largest rise", "definition": "Each method's own largest rise from one state to a later one, between the reactants and the products, among the states that it calculated. In r²SCAN+rVV10 it's from the adsorbed complex to the saddle.", "eV": {"r²SCAN+rVV10": 2.54, "CCSD(T) on a cluster": 2.82, "HSE06-D3(BJ)": 2.78, "rev-vdW-DF2": 2.46, "RPBE": 2.92, "ωB97M-V on a cluster": 2.65}, "agreement": "The slab's 3 methods with dispersion span 0.32 eV, or 13% of r²SCAN+rVV10's value.", "zero_point_term_to_add_eV": {"r²SCAN+rVV10": -0.03}}, {"quantity": "adsorption energy", "definition": "The energy of the adsorbed complex less that of the reactants apart. It's negative where the gas binds, before it reacts. Only places near the reacting sites were searched.", "eV": {"r²SCAN+rVV10": -0.38, "CCSD(T) on a cluster": -0.27, "HSE06-D3(BJ)": -0.28, "rev-vdW-DF2": -0.3, "RPBE": 0.3, "ωB97M-V on a cluster": -0.28}, "agreement": "The slab's 3 methods with dispersion agree on the sign, and span 0.10 eV, or 26% of r²SCAN+rVV10's value. RPBE, without dispersion, has the opposite sign to r²SCAN+rVV10.", "zero_point_term_to_add_eV": {"r²SCAN+rVV10": 0.01}}, {"quantity": "reaction energy", "definition": "The energy of the path's end less that of the reactants apart. It's negative where the step releases energy. The product is the minimum in which this path ends, and may not be the lowest.", "eV": {"r²SCAN+rVV10": -0.17, "CCSD(T) on a cluster": -0.12, "HSE06-D3(BJ)": -0.06, "rev-vdW-DF2": -0.11, "RPBE": 0.42, "ωB97M-V on a cluster": -0.11}, "agreement": "The slab's 3 methods with dispersion agree on the sign, and span 0.11 eV, or 65% of r²SCAN+rVV10's value. RPBE, without dispersion, has the opposite sign to r²SCAN+rVV10.", "zero_point_term_to_add_eV": {"r²SCAN+rVV10": 0.03}}], "rate_constants": {"about": "log₁₀ of rates in s⁻¹ over one saddle at one site, by harmonic transition-state theory. Each takes its method's energies, and r²SCAN+rVV10's quantum vibrations of the atoms that the zero-point terms cover, with those under 50 cm⁻¹ raised to that. The spread is that of the methods with dispersion. It isn't the whole error, since tunnelling, other paths, anharmonic motion and the other atoms' entropy are left out. None is given where a barrier is too low for the theory, or from a molecule that the method binds by under 3kT. They haven't been checked against measurements, and aren't rates of growth or etching.", "tables": [{"of": "From the gas over the saddle. It's for a free site and an ideal gas at 1 Torr, and holds while adsorbed molecules mostly desorb again. None is given where they would mostly fill the site.", "rates": [{"celsius": 25, "log10_per_second": {"r²SCAN+rVV10": -35.5, "CCSD(T) on a cluster": -42.0, "HSE06-D3(BJ)": -41.2, "rev-vdW-DF2": -35.6, "RPBE": -48.3, "ωB97M-V on a cluster": -39.2}, "spread_in_decades": 6.5}, {"celsius": 250, "log10_per_second": {"r²SCAN+rVV10": -19.6, "CCSD(T) on a cluster": -23.3, "HSE06-D3(BJ)": -22.9, "rev-vdW-DF2": -19.7, "RPBE": -26.9, "ωB97M-V on a cluster": -21.7}, "spread_in_decades": 3.7}, {"celsius": 600, "log10_per_second": {"r²SCAN+rVV10": -10.9, "CCSD(T) on a cluster": -13.1, "HSE06-D3(BJ)": -12.9, "rev-vdW-DF2": -11.0, "RPBE": -15.3, "ωB97M-V on a cluster": -12.2}, "spread_in_decades": 2.2}]}, {"of": "From the adsorbed complex over the saddle. The molecule can desorb instead, so this doesn't rank gases by how readily they react.", "rates": [{"celsius": 25, "log10_per_second": {"r²SCAN+rVV10": -30.8, "CCSD(T) on a cluster": -35.6, "HSE06-D3(BJ)": -34.9, "rev-vdW-DF2": -29.5, "RPBE": null, "ωB97M-V on a cluster": -32.8}, "spread_in_decades": 6.1}, {"celsius": 250, "log10_per_second": {"r²SCAN+rVV10": -12.6, "CCSD(T) on a cluster": -15.4, "HSE06-D3(BJ)": -15.0, "rev-vdW-DF2": -11.9, "RPBE": null, "ωB97M-V on a cluster": -13.8}, "spread_in_decades": 3.5}, {"celsius": 600, "log10_per_second": {"r²SCAN+rVV10": -3.0, "CCSD(T) on a cluster": -4.6, "HSE06-D3(BJ)": -4.3, "rev-vdW-DF2": -2.5, "RPBE": null, "ωB97M-V on a cluster": -3.6}, "spread_in_decades": 2.1}]}, {"of": "Backwards from the path's end over the saddle.", "rates": [{"celsius": 25, "log10_per_second": {"r²SCAN+rVV10": -26.4, "CCSD(T) on a cluster": -32.1, "HSE06-D3(BJ)": -30.1, "rev-vdW-DF2": -25.5, "RPBE": -29.2, "ωB97M-V on a cluster": -29.0}, "spread_in_decades": 6.6}, {"celsius": 250, "log10_per_second": {"r²SCAN+rVV10": -9.7, "CCSD(T) on a cluster": -13.0, "HSE06-D3(BJ)": -11.9, "rev-vdW-DF2": -9.2, "RPBE": -11.3, "ωB97M-V on a cluster": -11.2}, "spread_in_decades": 3.8}, {"celsius": 600, "log10_per_second": {"r²SCAN+rVV10": -0.8, "CCSD(T) on a cluster": -2.8, "HSE06-D3(BJ)": -2.1, "rev-vdW-DF2": -0.5, "RPBE": -1.8, "ωB97M-V on a cluster": -1.7}, "spread_in_decades": 2.3}]}]}, "notes": ["A separate search over sites and conformers found no product of this equation alone that lies more than 0.05 eV below this path's."], "states": {"about": "All of these are r²SCAN+rVV10's, unless a key names another method. An atom's number is its place in the cell, and a bonded neighbour is any atom within about 1.3 times the sum of the covalent radii, which at a saddle can be a mere contact. Energies count from the surface before the step, with any arriving gas far away. An imaginary wavenumber is from DFT's curvature along a direction that the optimiser's model gave, so its size is roughly a lower limit. Stiff vibrations are the harmonic ones above 1300 cm⁻¹, of the atoms around the reacting bonds alone. A slab's gap and edges are those of the whole thin slab at its k-points, surface states and underside included, so they aren't the material's own. Where a molecule has no bound empty level, its LUMO is a state of its box. The dipole is the whole cell's, and is positive where its positive end is on top. Bader's charges are from VASP's smooth valence density, in basins that critic2 found, and in tests lay up to 0.23 e from those of our DFT code (about 6% of Si's, and 10% of H's). ", "in_order": [{"state": "the surface before the step", "is": "a minimum", "lengths_Å": {"Si72–O70": 1.61}, "bonded_neighbours_Å": {"O70": "Si79 1.61, Si72 1.61", "Si72": "F92 1.56, F93 1.58, O60 1.60, O70 1.61"}, "bader_charges_e": {"O70": -1.61, "Si72": 3.27}, "gap_eV": {"r²SCAN+rVV10": 6.49, "HSE06-D3(BJ)": 7.63}, "band_edges_from_the_vacuum_eV": {"r²SCAN+rVV10": {"highest_filled": -8.84, "lowest_empty": -2.35}, "HSE06-D3(BJ)": {"highest_filled": -9.82, "lowest_empty": -2.19}}, "dipole_e_Å": -0.9, "angles_deg": {"Si72–O70–Si79": 128}}, {"state": "the arriving gas", "is": "a molecule of CHF₃", "lengths_Å": {"F98–C96": 1.34}, "stiff_vibrations_per_cm": [1368, 1372, 3106], "bonded_neighbours_Å": {"C96": "H97 1.09, F98 1.34, F100 1.34, F99 1.34", "F98": "C96 1.34"}, "bader_charges_e": {"C96": 1.88, "F98": -0.67}, "homo_lumo_gap_eV": {"r²SCAN+rVV10": 9.81, "HSE06-D3(BJ)": 10.62}}, {"state": "the adsorbed complex", "is": "a minimum off the path, the lowest that was found with the gas whole, which may lie at another site", "energy_eV": -0.38, "lengths_Å": {"F98–C96": 1.35, "H97–F92": 2.39, "F99–Si62": 3.35}, "stiff_vibrations_per_cm": [1365, 1381, 3149], "bonded_neighbours_Å": {"Si62": "O49 1.63, O56 1.63, O89 1.63, O68 1.64", "F92": "Si72 1.57", "C96": "H97 1.09, F99 1.34, F100 1.34, F98 1.35", "H97": "C96 1.09", "F98": "C96 1.35", "F99": "C96 1.34"}, "bader_charges_e": {"Si62": 3.24, "F92": -0.83, "C96": 1.84, "H97": 0.15, "F98": -0.67, "F99": -0.67, "sum over the atoms from the gas": -0.02}, "gap_eV": {"r²SCAN+rVV10": 6.5, "HSE06-D3(BJ)": 7.65}, "dipole_e_Å": -0.82}, {"state": "the path's start", "is": "a minimum", "energy_eV": -0.26, "lengths_Å": {"Si72–F98": 4.2, "O70–C96": 3.26, "F98–C96": 1.34, "Si72–O70": 1.62}}, {"state": "the saddle", "is": "a saddle", "energy_eV": 2.16, "lengths_Å": {"Si72–F98": 1.75, "O70–C96": 2.56, "F98–C96": 2.24, "Si72–O70": 1.7}, "angles_deg": {"C96–F98–Si72": 115, "O70–Si72–F98": 83, "F98–C96–O70": 56, "Si72–O70–C96": 103}, "stiff_vibrations_per_cm": [1310, 1500, 3249], "bonded_neighbours_Å": {"O70": "Si79 1.60, Si72 1.70", "Si72": "F92 1.59, F93 1.66, F98 1.75, O60 1.66, O70 1.70", "C96": "H97 1.08, F99 1.25, F100 1.26", "F98": "Si72 1.75"}, "bader_charges_e": {"O70": -1.59, "Si72": 3.29, "C96": 1.67, "F98": -0.81, "sum over the atoms from the gas": 0.0}, "gap_eV": {"r²SCAN+rVV10": 2.87, "HSE06-D3(BJ)": 4.23}, "dipole_e_Å": -0.48}, {"state": "the path's end", "is": "a minimum", "energy_eV": -0.17, "lengths_Å": {"Si72–F98": 1.57, "O70–C96": 1.38, "F98–C96": 2.87, "Si72–O70": 3.14}, "stiff_vibrations_per_cm": [1365, 1408, 3198], "bonded_neighbours_Å": {"O70": "C96 1.38, Si79 1.64", "Si72": "F93 1.56, F92 1.57, F98 1.57, O60 1.61", "C96": "H97 1.09, F100 1.36, F99 1.36, O70 1.38", "F98": "Si72 1.57"}, "bader_charges_e": {"O70": -1.4, "Si72": 3.28, "C96": 1.75, "F98": -0.84, "sum over the atoms from the gas": -0.25}, "gap_eV": {"r²SCAN+rVV10": 6.52, "HSE06-D3(BJ)": 7.65}, "dipole_e_Å": -1.03}]}, "structures": {"about": "Positions in Å of the reacting groups and the atoms that hold them, with the vacuum along +z. The minima and saddles are r²SCAN+rVV10's. The slab is periodic in its plane, so two bonded atoms may be printed a cell apart.", "the path's start": "O60 7.98 5.92 13.03; O70 9.69 6.73 14.92; Si72 8.54 5.68 14.51; Si79 11.29 6.50 14.89; F92 7.36 5.77 15.54; F93 9.20 4.24 14.58; C96 9.12 9.47 16.59; H97 9.23 9.28 15.52; F98 7.95 8.98 17.03; F99 9.16 10.79 16.84; F100 10.11 8.88 17.28", "the saddle": "O60 8.01 5.89 13.03; O70 9.86 6.76 15.14; Si72 8.46 5.96 14.63; Si79 11.40 6.37 14.96; F92 7.43 5.47 15.74; F93 9.27 4.52 14.56; C96 8.99 9.06 15.86; H97 8.72 9.35 14.86; F98 7.75 7.56 14.76; F99 8.15 8.90 16.78; F100 10.18 9.16 16.27", "the path's end": "O60 7.78 5.92 13.06; O70 9.77 7.49 14.81; Si72 7.18 5.73 14.53; Si79 11.20 6.69 14.88; F92 5.82 4.95 14.51; F93 8.25 5.01 15.40; C96 9.36 8.31 15.83; H97 8.33 8.61 15.69; F98 6.83 7.10 15.22; F99 9.50 7.67 17.02; F100 10.14 9.42 15.90"}, "notes_on_the_results": {"doubts": ["This is one patch of 1.5 nm² of one glass, whose sites differ from each other and from other patches'. It has strained small rings, and hollows about 5 Å deep. Its highest filled level lies at its back."]}, "run_times": ["search for the lowest product with the learned potential PET-MAD and D3(BJ) (100 atoms): 447 s on 16 vCPUs (AMD EPYC).", "search for the step's paths with the learned potential PET-MAD and D3(BJ) (100 atoms): 3,358 s on 16 vCPUs (AMD EPYC).", "starts for a second search with the learned potential PET-MAD and D3(BJ) (100 atoms): 253 s on 8 vCPUs (Intel Xeon).", "searches for saddles and their ends with a learned potential, and not DFT (100 atoms): 62 s on one shared H100.", "first guesses at the step's saddles with the learned potential PET-MAD and D3(BJ) (100 atoms): 541 s on 16 vCPUs (AMD EPYC).", "relaxations with a learned potential, and not DFT (100 atoms): 59 s on one shared H100.", "checks of the proposed structures with the learned potential PET-MAD and D3(BJ) (100 atoms): 21 s on 8 vCPUs (AMD EPYC).", "single points of a molecule or a capped cluster in HSE06-D3(BJ), ωB97M-V, r²SCAN+rVV10, in a triple-zeta basis, in PySCF, 5 runs (5 to 15 atoms): 31 to 170 s each on 8 vCPUs (AMD EPYC, Intel Xeon).", "CCSD(T) of a molecule or a capped cluster in a triple-zeta basis, with MP2 in a quadruple-zeta one, in PySCF, 2 runs (5 to 10 atoms): 25 to 128 s each on 8 vCPUs (AMD EPYC, Intel Xeon).", "CCSD(T) of a molecule or a capped cluster in a triple-zeta basis, with MP2 in a quadruple-zeta one, in PySCF, 3 runs (15 atoms): 884 to 1,076 s each on 16 vCPUs (Intel Xeon)."]}